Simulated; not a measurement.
{"formula": "Pd3Pt2Cu3", "space_group": "Immm", "property": "Bader charges", "method": {"name": "r²SCAN, with Bader's analysis of the density", "program": "our DFT code", "known_error": "In our tests on over 100 crystals, our DFT code's and VASP's mean charges of an element differed by 0.01 e in the median, and by about 0.3 e at most, in perchlorates, where our DFT code's match a calculation with all the electrons."}, "notes": ["Sites are numbered by element in the order of the structure's list, and are given only where an element's atoms differ by 0.05 e or more.", "A Bader charge is not an oxidation state: in a salt it's usually smaller, and in an alloy it also counts how the atoms share the space.", "Our own script averages the atoms' charges, and gives any maximum of the density on a bond between two like atoms of a non-metal or metalloid to those atoms.", "Electrons between the atoms, as in an electride, count as an atom's unless the density has a maximum there.", "The values leave out spin–orbit coupling."], "structure": {"cell": {"a": 3.683, "b": 3.884, "c": 15.488}, "sites": [["Pd", "2a", 0, 0, 0], ["Pd", "4j", 0.5, 0, 0.3797], ["Pt", "4i", 0, 0, 0.2461], ["Cu", "2c", 0.5, 0.5, 0], ["Cu", "4j", 0.5, 0, 0.1224]], "relaxed_in": "r²SCAN", "starting_structure": "a calculated one from the Alexandria database"}, "values": {"mean_charges_e": {"Pd": -0.14, "Pt": -0.25, "Cu": 0.31}, "charges_of_unlike_sites_e": {"Pd1": -0.23, "Pd2": -0.1, "Cu1": 0.24, "Cu2": 0.34}, "mean_basin_volumes_Å3": {"Pd": 15.1, "Pt": 16.4, "Cu": 10.9}}, "ground_state": {"method": "r²SCAN", "program": "our DFT code", "energy_above_hull_meV_per_atom": 26, "magnetic_order": "none"}, "run_times": {"this_property": ["Our DFT code, r²SCAN single point with Bader charges (8 atoms, 800 k-points): 47 s on 4 vCPUs (AMD EPYC)."]}}